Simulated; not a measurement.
{"formula": "YAlSi", "space_group": "Cmcm", "property": "surface energy and work function", "of": {"face": "(0 1 0)", "termination": "Y, with Si at 0.99 Å beneath it as cut"}, "method": {"name": "r²SCAN on a slab", "program": "dft", "known_error": "In our r²SCAN tests, work functions were 0.2 eV too low on average and up to 0.7 (37 faces of 16 crystals), and five elements' mean surface energies within 21% of measurement; compounds' are untested."}, "notes": ["The surface stress is rough: in our test on one face of a metal, it went from 0.8 to 1.9 N/m with the mesh and the thickness.", "The cut breaks 17.6 Y–Al (3.46 Å), 17.6 Y–Si (2.92 Å) and 17.6 Y–Y (3.66 Å) bonds per nm², for the two new faces together.", "The slab is bare and stoichiometric. A learned potential (PET-OMat) chose its cut and starting positions, from which r²SCAN relaxed it. A reconstruction may have been missed, and no other thickness was tried."], "values": {"surface_energy_J_per_m2": 1.52, "work_function_eV": 2.34, "tensile_surface_stress_averaged_over_directions_N_per_m": 1.0, "outer_atoms_move_out_from_slab_middle_A": {"Y": -0.22}}, "structure": {"cell": {"a": 3.986, "b": 10.328, "c": 5.709}, "sites": [["Y", "4c", 0, 0.3052, 0.25], ["Al", "4a", 0, 0, 0], ["Si", "4c", 0, 0.5985, 0.25]], "relaxed_in": "r²SCAN", "starting_structure": "a measured one from the Crystallography Open Database", "slab": {"atoms": 18, "thickness_A": 15.5, "surface_cell": {"a": 3.99, "b": 5.71, "gamma": 90.0}}}, "ground_state": {"method": "r²SCAN", "program": "dft", "energy_above_hull_meV_per_atom": 0, "magnetic_order": "none"}, "notes_on_the_results": {"notes": ["Another cut of this face gives 1.48 J/m²."]}, "run_times": {"this_property": ["The learned potential PET-OMat, first guess at the structure, which DFT may not use (6 atoms): 8 s on 4 vCPUs (AMD EPYC).", "The learned potential PET-OMat, screening and relaxations of candidate slabs, 3 runs (at most 112 atoms): from 29 s (1 face) to 94 s (13 faces) on 16 vCPUs (Intel Xeon), summing to 2.6 min.", "r²SCAN relaxation in a fixed cell, 5 runs (cell with vacuum): from 94 s (18 atoms, 70 k-points, 5 steps) to 3.0 min (36 atoms, 35 k-points, 5 steps) on 16 vCPUs, summing to 11 min.", "r²SCAN single point, 10 runs: from 9 s (6 atoms, 2,352 k-points) to 59 s (36 atoms, 84 k-points, cell with vacuum) on 16 vCPUs, summing to 4.5 min.", "Together these used 4.8 vCPU-hours.", "These runs were for 5 cuts of its faces together."]}}